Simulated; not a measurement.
{"formula": "Rb2(OH)Br", "space_group": "P2_1/m", "property": "point defect", "of": {"defect": "S on Br's site"}, "method": {"name": "DD-RSH-CAM supercell at one k-point, with the atoms held where r²SCAN+rVV10 left them after a search in PBEsol, and corrected for its size", "program": "VASP 6.6.1, with our DFT code for the band gap and the permittivities, and pydefect 0.10.1 for the correction", "known_error": "Four deep acceptors' levels were 0.4 to 1.2 eV deeper than measured."}, "notes": ["Charges from +1 to −1 were calculated, in a supercell of 50 atoms whose images lie 10.3 Å apart. There, at one mean-value k-point, away from Γ, VASP relaxed eleven defect structures with PBEsol, and then, with r²SCAN+rVV10, the best at each charge that the defect held. A relaxation stops, often at its first step in the second functional, once it is predicted to gain under 4 meV more in the first or 8 meV in the second, and that gain is counted. One that runs out of steps may have up to 50 meV left. The size correction (after Kumagai and Oba) uses a static permittivity of 4.9 to 6.2 by axis.", "Each charge's spin was chosen at a k-point that splits degenerate levels, and in PBEsol unless another came close there, so a higher one may be the true one. Only the nearest neighbours are listed, so longer bonds may be left out.", "The remaining notes are on the crystal's structure and ground state.", "The gap in r²SCAN+rVV10 is typically 20 to 30% too narrow, by our tests."], "caution": "Some of these results are doubtful; see the notes after them.", "structure": {"cell": {"a": 6.848, "b": 4.43, "c": 8.845, "beta": 108.38}, "sites": [["Rb", "2e", 0.207, 0.25, 0.3831], ["Rb", "2e", 0.2175, 0.25, 0.9643], ["O", "2e", 0.808, 0.25, 0.8291], ["H", "2e", 0.6595, 0.25, 0.7886], ["Br", "2e", 0.6764, 0.25, 0.3016]], "relaxed_in": "r²SCAN+rVV10", "starting_structure": "a calculated one from the Materials Project"}, "values": {"host_band_gap_eV": 7.65, "stable_charges": [1, 0, -1], "transition_levels": [{"charges": "+1/0", "above_valence_band_eV": 2.3, "below_conduction_band_eV": 5.35}, {"charges": "0/-1", "above_valence_band_eV": 4.47, "below_conduction_band_eV": 3.18}]}, "ground_state": {"method": "r²SCAN+rVV10", "program": "our DFT code", "energy_above_hull_meV_per_atom": 9, "magnetic_order": "none"}, "notes_on_the_results": {"notes": ["VASP then ran DD-RSH-CAM on three of the defect's structures and on the perfect cell, with the atoms held. Those are the states that were stable in r²SCAN or might become so, and the hybrid hasn't tested any other charge. The valence-band top is the perfect cell's highest level, moved by r²SCAN's step from its k-point to the true top, and the gap of 7.6 eV is DD-RSH-CAM's by our DFT code. DD-RSH-CAM's share of exact exchange falls from 100% at short range to 41% at long range, which is the inverse of the crystal's electronic permittivity, and is half way between at 0.4 Å.", "As the Fermi level rises through the gap, the defect's charge goes from +1 to 0, then −1. (+1/0) lies 2.30 eV above the valence-band top and 5.35 eV below the conduction-band bottom. (0/−1) lies 4.47 eV above the valence-band top and 3.18 eV below the conduction-band bottom.", "Counting from the valence-band top, the study from r²SCAN+rVV10's energies, in HSE06's gap of 5.0 eV, has (+1/0) at 0.81 eV; (0/−1) at 2.39 eV. That puts (+1/0) 4.23 eV and (0/−1) 2.66 eV below HSE06's conduction-band bottom.", "At a charge of −1, it has 2 H at 2.85 Å and 7 Rb at 3.27 to 3.40 Å, where Br had 2 H at 3.11 Å and 7 Rb at 3.45 to 3.59 Å. At a charge of 0, with one unpaired electron and 93% of the atoms' spin on one S, it has 2 H at 2.98 to 3.06 Å and 7 Rb at 3.41 to 3.51 Å, where Br had 2 H at 3.11 Å and 7 Rb at 3.45 to 3.59 Å. At a charge of +1, with two unpaired electrons and 57% of the atoms' spin on one S, it has 2 H at 2.63 Å, 2 O at 2.70 Å and 6 Rb at 3.21 to 3.63 Å, where Br had 2 H at 3.11 Å and 7 Rb at 3.45 to 3.59 Å (of which 1 Rb is now 4.12 Å away), and lies 0.7 Å off the site.", "In the study in r²SCAN, the last hole at a charge of +1 is bound hardly more deeply, if at all, than one that traps itself in the perfect crystal, which gains 0.91 eV with its self-interaction avoided. So it may belong or pass to the host, and that charge may not be stable. In our tests on nine oxides of Zn, Cd or main-group metals, DD-RSH-CAM's gap was always wider than the measured one, by 0.7 eV on average. So this gap may be too wide, and levels may lie nearer one edge or both than is given."]}, "run_times": {"this_property": ["Our DFT code, r²SCAN DFPT permittivity and Born charges with their ground state (10 atoms, 36 k-points, further k-points of its own for the field's response): 10 s on 16 vCPUs (AMD EPYC).", "Our DFT code, RPA@r²SCAN dielectric matrix at one q-point with its ground state (10 atoms, 2 k-points, 1,062 empty bands, 150 eV screening cutoff): 29 s on 16 vCPUs (Intel Xeon).", "Our DFT code, DD-RSH-CAM single point (10 atoms, 30 k-points): 51 s on 16 vCPUs (Intel Xeon).", "Our DFT code, DD-RSH-CAM's screened stand-in single point with band energies (10 atoms, 30 k-points, bands at 3 k-points): 44 s on 16 vCPUs (Intel Xeon).", "Our DFT code, r²SCAN single point, 2 runs (10 atoms): 7 s (36 k-points) and 13 s (144 k-points) on 4 vCPUs (AMD EPYC).", "Our DFT code, r²SCAN single point with band energies (10 atoms, 36 k-points, bands at 96 k-points): 9 s on 16 vCPUs (AMD EPYC).", "Our DFT code, r²SCAN single point with band energies (10 atoms, 36 k-points, bands at 37 k-points): 7 s on 4 vCPUs (AMD EPYC).", "Our DFT code, HSE06 single point with band energies (10 atoms, 30 k-points, bands at 3 k-points): 73 s on 16 vCPUs (Intel Xeon).", "Our DFT code, r²SCAN single point with band energies (10 atoms, 80 k-points, bands at 4 k-points): 9 s on 4 vCPUs (Intel Xeon).", "Our DFT code, r²SCAN DFPT Γ-point phonons, permittivity and Born charges with their ground state (10 atoms, 36 k-points, further k-points of its own for the field's response): 23 s on 16 vCPUs (Intel Xeon).", "pydefect, finite-size charge corrections, 12 runs: 2 to 4 s each on 4 vCPUs (AMD EPYC), summing to 33 s.", "Its runs, timed or not, include those on the perfect crystal, and the semilocal search for the defect's structures."]}}